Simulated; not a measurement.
{"formula": "Au3Ga2Bi", "space_group": "Pmmn", "property": "optical response and colour of a metal", "method": {"name": "r²SCAN", "program": "dft", "known_error": "In our tests on 21 metals, its reflectance near 633 nm missed the measured one by 4 percentage points in the median, but by 19 to 28 in copper, TiN and AuAl₂, and in an earlier test by 38 in VN."}, "notes": ["The spectrum is that of independent particles, without local fields or spin–orbit coupling. The free electrons' damping isn't calculated, but taken as 0.1 eV. The transitions between bands are smeared by 0.1 eV, and their lifetimes, which would smooth peaks and dips, are left out.", "A reflectance is a flat surface's at normal incidence, and the colour is that of its mirror reflection in daylight. They and ε are means over polarisations. The film is free-standing and has that mean ε, and the sunlight is AM1.5G. The sphere is far smaller than the wavelength, and a value for a range is a mean over photon energy.", "r²SCAN puts the filled d bands of Au too high, so any transitions from them begin too low, in a true metal by some tenths of an eV.", "The lowest plasmon is taken as the first energy at which ε₁ rises through zero with an ε₂ under 2, or under 5 if that zero is sharp. The strongest peak of energy loss can lie far higher. Over 8 eV ε₁ often grazes zero, so the plasmon can be many eV wide, and another zero could have counted. Its energy hasn't been tested against measurement."], "structure": {"origin_choice": 2, "cell": {"a": 3.758, "b": 12.852, "c": 5.148}, "sites": [["Au", "2a", 0.25, 0.25, 0.1698], ["Au", "4e", 0.25, 0.0708, 0.8251], ["Ga", "4e", 0.25, 0.0595, 0.332], ["Bi", "2b", 0.25, 0.75, 0.3289]], "relaxed_in": "r²SCAN", "starting_structure": "a calculated one from the Alexandria database"}, "values": {"unscreened_plasma_energy_of_free_electrons_eV": 5.39, "least_unscreened_plasma_energy_over_polarisations_eV": 4.42, "polarisation_of_plasmon_and_onset": "along a", "lowest_plasmon_eV": 10.51, "interband_onset_eV": null, "reflectance_percent": {"450 nm": 69, "550 nm": 70, "633 nm": 69, "650 nm": 70}, "permittivity_at_633_nm": {"ε1": -13, "ε2": 27}, "interband_ε2": {"0.5 eV": 62, "0.75 eV": 70, "1 eV": 59, "1.25 eV": 52, "1.5 eV": 40, "2 eV": 27, "3 eV": 14, "5 eV": 4.8}, "plasmonic_quality_−ε1/ε2_at_633_nm": 0.47, "colour_CIELAB": {"L*": 87, "a*": 0, "b*": 1, "C*": 1}, "sunlight_absorbed_by_an_opaque_piece_percent": 28, "daylight_through_a_10_nm_film_percent": 15, "width_of_hyperbolic_range_eV": 0.0, "absorption_of_a_small_sphere_in_water_um2_per_um3": {"400 to 700 nm": 11, "700 to 1350 nm": 2.9}, "mean_interband_ε2_from_800_to_2500_nm": 58}, "ground_state": {"method": "r²SCAN", "program": "dft", "energy_above_hull_meV_per_atom": 39, "magnetic_order": "none"}, "notes_on_the_results": {"notes": ["The free electrons' plasma energy is 5.39 eV (6.3 along a, 4.4 along b and 5.3 along c). The plasmon is given for light polarised along a, where the crystal conducts best. With the transitions between bands, the lowest plasmon lies at 10.51 eV, where that polarisation's ε₁ rises through zero and ε₂, with the free electrons' part, is 1.7.", "For light polarised along a, the ε₂ of the transitions between bands is already over 1 at 0.3 eV, the lowest energy that is looked at, so no onset is given. A clear window, in which it stays under 1 just above the plasmon, is looked for only where the plasmon lies under 5 eV.", "At 633 nm, by axis, ε is −20 + 20i along a, −11 + 29i along b and −6.8 + 33i along c. Depending on the polarisation, it reflects 76% along a, 67% along b and 65% along c, a contrast of 10 points by the unrounded values.", "The absorption of a small sphere of it in water has no strong, clear peak between 0.5 and 5 eV, but rises to 111 μm² per μm³ by 5 eV. The sphere's plasmon needs ε₁ near −3.5 and a small ε₂.", "From 0.56 eV to 0.95 eV, ε₁ is negative for one polarisation and positive for another. But to count as hyperbolic it has to be larger in size than ε₂ in both, and no such range is 0.05 eV wide. Within that stretch it comes nearest at 0.70 eV, where ε is −58 + 81i along a, 15 + 72i along b and −14 + 83i along c."]}, "run_times": {"this_property": ["r²SCAN single point with independent-particle optics (12 atoms, 252 k-points, 126-point k-mesh for the optics, 173 bands, k·p interpolation between the k-points): 2.1 min on 4 vCPUs (AMD EPYC)."]}}